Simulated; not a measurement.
{"series": "The residual resistivity of metals with Zn on sites of the host, about 6 for each 100 of all the crystal's sites", "what_changes": "the host", "about": "These values are gathered from the members' own records, and the series may have further members that aren't given here. A pair of members is compared in the methods that have both. The methods disagree on it if two put it in opposite orders, each by more than any stated margin, and it's otherwise too close to tell if one is within that margin. Signs are counted likewise. A percentage is null where the mean size is within the margin. Agreement between methods doesn't show that they're right.", "quantities": [{"quantity": "the residual resistivity, in µΩ·cm", "methods_and_checks": ["The Kubo–Greenwood formula on plane-wave DFT in VASP, with our own extrapolation from an added scattering rate η to none, in three random supercells of about 200 sites, with their atoms at rest after relaxations by a learned potential and then PBEsol. The cells' scatter leaves a value unsure by several per cent or more, in all the methods alike, so close members' order is unsure. We didn't calculate whether a crystal would hold so much disorder. We compared about 680 of our results with about 3 defects for each 100 sites, in PBEsol, with the dilute limit by another method and program, which they needn't match exactly. In hosts with ample carriers, about 530 defects with no spin gave a median of 0.99 times that limit, with four fifths between 0.78 and 1.22 times, and all between 0.3 and 2.5. Another 70 weak scatterers, whose limit is under 5 µΩ·cm, gave 0.8 to 2.3 times, and 34 that were run with spin 0.2 to 1.9. In semimetals and other hosts with few carriers, 46 gave 0.1 to 3.3 times. That leaves out the cases that we call unresolved and ten whose guests lay in another place, and no larger amount was compared. The functionals share these errors, so their spread is no bound on them. This method narrowly passed its lab check on crystals. r²SCAN (or PBEsol, for three with moments) was off by a factor of 1.32 on average, where our limit for passing is 1.35, against the measured residual resistivities of 21 crystals with 2 to 26% of vacancies or solutes. It gave 0.6 to 1.3 times the measured value, but 3.5 times for one nitride whose perfect crystal is unstable. It put in the right order all ten pairs that differ only in amount, and whose measured values differ by over 20%. None had interstitials or exchanged atoms, and none was of NiAl, TiN, Ru, Mo, Rh or Ir."], "members": [{"member": "Cu (fcc), with 5.8 for each 100 of all its sites", "r²SCAN": 1.2, "PBEsol": 1.2, "LDA": 1.2}, {"member": "Al (fcc), with 5.8 for each 100 of all its sites", "note": "In PBEsol and LDA a higher range of η moves the value by over 20%.", "r²SCAN": 1.2, "PBEsol": 1.2, "LDA": 1.1}, {"member": "Ir (fcc), with 5.8 for each 100 of all its sites", "r²SCAN": 23.6, "PBEsol": 23.4, "LDA": 23.2}, {"member": "Mo (bcc), with 6.0 for each 100 of all its sites", "r²SCAN": 36.8, "PBEsol": 36.3, "LDA": 36.2}, {"member": "Rh (fcc), with 5.8 for each 100 of all its sites", "r²SCAN": 18.3, "PBEsol": 18.5, "LDA": 18.4}, {"member": "Ru (hcp), with 6.2 for each 100 of all its sites", "r²SCAN": 36.2, "PBEsol": 36.9, "LDA": 36.1}, {"member": "Ta (bcc), with 6.0 for each 100 of all its sites", "r²SCAN": 30.7, "PBEsol": 29.4, "LDA": 28.9}, {"member": "W (bcc), with 6.0 for each 100 of all its sites", "note": "Spin–orbit coupling, which these values lack, raised the resistivity of a lone defect of their sort by 35% in our other runs.", "r²SCAN": 49.5, "PBEsol": 48.6, "LDA": 47.3}], "agreement": {"margin": 2.0, "all methods": {"on_each_member's_sign": {"agree": 6, "disagree": 0, "too_close_to_tell": 2}, "on_each_pair's_order": {"agree": 26, "disagree": 0, "too_close_to_tell": 2}}, "PBEsol against r²SCAN": {"on_each_member's_sign": {"agree": 6, "disagree": 0, "too_close_to_tell": 2}, "on_each_pair's_order": {"agree": 26, "disagree": 0, "too_close_to_tell": 2}, "mean_difference": -0.25, "mean_absolute_difference_as_percent_of_the_mean_size": 1.9, "mean_absolute_difference_in_changes_between_members_as_percent_of_their_mean_size": 3.7}, "LDA against r²SCAN": {"on_each_member's_sign": {"agree": 6, "disagree": 0, "too_close_to_tell": 2}, "on_each_pair's_order": {"agree": 26, "disagree": 0, "too_close_to_tell": 2}, "mean_difference": -0.638, "mean_absolute_difference_as_percent_of_the_mean_size": 2.7, "mean_absolute_difference_in_changes_between_members_as_percent_of_their_mean_size": 4.7}}}]}